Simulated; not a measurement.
{"formula": "Fe2NbBr8", "space_group": "C2/m", "property": "effective masses", "method": {"name": "r²SCAN+U+rVV10 without spin–orbit coupling or phonons, as the bare bands' conductivity masses, averaged over each edge's carriers at 300 K", "program": "The DFT code and BoltzTraP2 26.3.1"}, "notes": ["A carrier's mass is the harmonic mean over directions.", "The distance to the next band is the least at one k-point, among the states within 0.1 eV of the edge.", "The moments are held in their order, which a real crystal may have lost at 300 K. Another order, even of nearly the same energy, can halve or double a heavy mass.", "Values are capped at 50 mₑ. A heavier mass is only rough, and the interpolation's noise can make it far too light.", "These masses can depend strongly on the U, and with the same U two codes differed by a quarter in one of our tests. Real carriers in such a crystal may hop as small polarons, which are left out.", "The remaining notes are on the crystal's structure and ground state.", "r²SCAN+U+rVV10 can choose the wrong magnetic order, or give one to a crystal that really has none."], "caution": "Some of these results are doubtful; see the notes after them.", "structure": {"cell": {"a": 13.562, "b": 7.702, "c": 6.248, "beta": 89.96}, "sites": [["Fe", "4i", 0.1691, 0, 0.3858], ["Nb", "2a", 0, 0, 0], ["Br", "4i", 0.1639, 0, 0.7833], ["Br", "4i", 0.334, 0, 0.2837], ["Br", "8j", 0.0712, 0.2456, 0.2379]], "relaxed_in": "r²SCAN+U+rVV10 (U = 2.5 eV on Fe)", "starting_structure": "a calculated one from the Alexandria database"}, "values": {"electron_mass_mₑ": 4.1, "electron_masses_by_direction_mₑ": {"along c": 1.9, "along b": 5.0, "along a": "over 50"}, "electron_density_of_states_mass_mₑ": 3.8, "effective_density_of_conduction_states_at_300_K_per_cm3": 1.9e+20, "distance_to_the_next_conduction_band_of_its_spin_eV": 0.0, "hole_mass_mₑ": 12, "hole_masses_by_direction_mₑ": {"along c": 4.2, "along b": "over 50", "along a": "over 50"}, "hole_density_of_states_mass_mₑ": 11, "effective_density_of_valence_states_at_300_K_per_cm3": 9.8e+20, "distance_to_the_next_valence_band_of_its_spin_eV": 0.57}, "ground_state": {"method": "r²SCAN+U+rVV10", "program": "dft", "energy_above_hull_meV_per_atom": 126, "magnetic_order": "antiferromagnetic"}, "notes_on_the_results": {"notes": ["Electrons: 1.90 mₑ along c, 5.05 along b and 150 along a, with a harmonic mean of 4.11. Their density-of-states mass, with all bands and valleys, is 3.82 mₑ. At the edge's own wavevector, the next band of its spin lies 0.17 eV higher. Among the states within 0.1 eV of the edge, that vertical distance falls to zero.", "Holes: 4.16 mₑ along c, 230 along b and 330 along a, with a harmonic mean of 12.1. Their density-of-states mass, with all bands and valleys, is 11.5 mₑ. At the edge's own wavevector, the next band of its spin lies 0.68 eV lower. Among the states within 0.1 eV of the edge, that vertical distance falls to about 0.57 eV.", "The gap of these bands, 0.59 eV, is well under HSE06's, 1.51, but HSE06 can overstate the gaps of such compounds, so either may be the nearer.", "The real crystal may be a metal, without these band edges.", "The magnetic cell is twice as large as the crystal's primitive cell. That folds the bands, so the next band can be the same one, brought from another wavevector.", "The remaining notes are on the crystal's structure and ground state.", "The crystal's relaxation moved far from the starting structure.", "The crystal has moments on Nb, which has no U, and in our tests on such compounds the gap in r²SCAN+U+rVV10 was typically a third of HSE06's."], "on_the_method": {"known_error": "We have no test on magnets or on bands as narrow as its electrons' and holes', whose masses depend strongly on the functional and the U, and whose real carriers often hop as small polarons."}}, "run_times": {"this_property": ["r²SCAN+U+rVV10 single point with band energies, 6 runs (22 atoms, 64 k-points, spin-polarised): from 24 s (bands at 1 k-point) to 2.6 min (bands at 320 k-points) on 16 vCPUs (Intel Xeon), summing to 9.1 min.", "BoltzTraP2, band interpolation and Boltzmann transport (22 atoms, 6 bands, 381 irreducible k-points): 5 s on 4 vCPUs (AMD EPYC).", "Together these used 2.4 vCPU-hours."]}}